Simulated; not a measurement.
{"formula": "Sr2CuNSe", "space_group": "P4/mmm", "property": "orbital make-up of the electronic states", "method": {"name": "r²SCAN, with Löwdin's projections of the states", "program": "our DFT code", "known_error": "In our tests on 61 crystals, our DFT code and VASP agreed within 0.05 eV on a centre and 1 point on a share nine times in ten, but another choice of orbitals often changes a share by 10 to 60% of itself, and typically moves a centre by 0.1 eV, or by 0.3 for an early metal's d and 0.7 for a metal's p."}, "notes": ["Our DFT code projects the states on free atoms' orbitals, made orthogonal by Löwdin's method, and our own script averages over energy, so counts and shares are approximate.", "A shell's centre is the mean energy of the middle 80% of its filled states, over all its element's atoms, and its marks are the means around their 10% and 90% points. Its count includes its share of the bonds, so a formally empty shell has one too.", "What a shell has below the lowest energy that is counted, as in the 2s bands of N, O and F, is left out, so its count can be short.", "Energies are from the valence-band top, and states are counted down to −12 eV. A shell may have gaps between its marks, so its centre is a mean and needn't be a level. Weight in a distant band can pull a mark far out, and the centre too.", "The shares of the highest filled and the lowest empty state are means over any states that are degenerate with them. Those within 0.3 eV can differ, since a flatter band nearby can outweigh that state.", "The rest of the states lies in shells that aren't named, such as most elements' outer s, or in no orbital, as between the atoms. Most metals' empty p shells aren't projected on, so their neighbours' counts and shares take in part of that weight.", "The empty d shell of Sr is projected on for the shares, and not for the counts.", "The d shell of Sr is wide enough to take in part of the neighbours' states, so its weight in the filled states can be too high.", "These states are calculated without spin–orbit coupling, which would split Se 4p.", "The remaining notes are on the crystal's structure and ground state.", "r²SCAN puts Cu's and Ag's filled d levels too high, so such a compound's gap is typically 0.6 to 1.1 eV too narrow, and can close."], "structure": {"cell": {"a": 5.295, "c": 3.774}, "sites": [["Sr", "2e", 0, 0.5, 0.5], ["Cu", "1a", 0, 0, 0], ["N", "1b", 0, 0, 0.5], ["Se", "1c", 0.5, 0.5, 0]], "relaxed_in": "r²SCAN", "starting_structure": "a calculated one from the Alexandria database"}, "values": {"filled_shells": {"Cu 3d": {"electrons_per_atom": 9.6, "centre_eV": -3.11, "lower_mark_eV": -4.3, "upper_mark_eV": -1.7}, "N 2p": {"electrons_per_atom": 4.8, "centre_eV": -2.93, "lower_mark_eV": -5.3, "upper_mark_eV": -0.7}, "Se 4p": {"electrons_per_atom": 5.4, "centre_eV": -3.32, "lower_mark_eV": -4.3, "upper_mark_eV": -2.0}}, "shares_within_0.3_eV_of_the_valence_band_top_percent": {"N 2p": 59, "Cu 3d": 30, "Sr 4d": 7, "the rest": 4}, "shares_within_0.3_eV_of_the_conduction_band_bottom_percent": {"Sr 4d": 47, "Cu 3d": 18, "N 2p": 3, "Se 4p": 2, "the rest": 30}, "shares_of_the_highest_filled_state_percent": {"N 2p": 67, "Cu 3d": 28, "the rest": 4}, "shares_of_the_lowest_empty_state_percent": {"Sr 4d": 44, "Cu 3d": 23, "the rest": 33}}, "ground_state": {"method": "r²SCAN", "program": "our DFT code", "energy_above_hull_meV_per_atom": 98, "magnetic_order": "none"}, "run_times": {"this_property": ["Our DFT code, r²SCAN single point with density of states, 2 runs (5 atoms, 288 k-points, 1,815-point k-mesh for the density of states): 30 s each on 4 vCPUs (Intel Xeon).", "Of these, the runs added for the analysis of the shells (methods run: r²SCAN) used 2.0 vCPU-minutes.", "Of these, the runs added for the analysis of the band edges (methods run: r²SCAN) used 2.0 vCPU-minutes.", "A calculation may also rest on runs that weren't added for it."]}}